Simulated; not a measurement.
{"formula": "SmRh2B2C", "space_group": "I4/mmm", "property": "surface energy and work function", "of": {"face": "(1 0 1)", "terminations": ["Sm, with Rh at 0.89 Å beneath it as cut", "Rh, with B at 0.37 Å beneath it as cut"]}, "method": {"name": "r²SCAN on a slab", "program": "our DFT code", "known_error": "In our r²SCAN tests, work functions were 0.2 eV too low on average and up to 0.7 (37 faces of 16 crystals), and five elements' mean surface energies within 21% of measurement; compounds' are untested."}, "notes": ["The surface stress is rough: in our test on one face of a metal, it went from 0.8 to 1.9 N/m with the mesh and the thickness.", "The cut breaks 19.1 Sm–Rh (3.20 Å), 9.6 Rh–B (2.19 Å), 9.6 Rh–Rh (2.70 Å), 9.6 Sm–C (2.70 Å) and 4.8 Sm–Sm (3.81 Å) bonds per nm², besides 23.9 Sm–B (3.08 to 3.64 Å) contacts, for the two new faces together.", "The slab's two sides differ, so its energy and stress are their means, and any pair of numbers is in the order of the terminations.", "The slab is bare and stoichiometric. A learned potential (PET-OMat) chose its cut and starting positions, from which r²SCAN relaxed it, with its middle held. A reconstruction may have been missed, and no other thickness was tried.", "The remaining notes are on the crystal's structure and ground state.", "Sm is calculated as trivalent, with its 4f electrons held in the core, so their moment and levels are left out. Its PAW file is pslibrary's, regenerated with an added f projector that was set by agreement with VASP."], "structure": {"cell": {"a": 3.815, "c": 10.283}, "sites": [["Sm", "2a", 0, 0, 0], ["Rh", "4d", 0, 0.5, 0.25], ["B", "4e", 0, 0, 0.3545], ["C", "2b", 0, 0, 0.5]], "relaxed_in": "r²SCAN", "starting_structure": "a calculated one from the Materials Project", "slab": {"atoms": 24, "thickness_A": 14.3, "surface_cell": {"a": 3.81, "b": 5.81, "gamma": 109.2}}}, "values": {"mean_surface_energy_J_per_m2": 2.24, "work_function_eV": [2.93, 4.62], "mean_tensile_surface_stress_averaged_over_directions_N_per_m": 1.5, "outer_atoms_move_out_from_slab_middle_A": [{"Sm": -0.34}, {"Rh": -0.13}]}, "ground_state": {"method": "r²SCAN", "program": "our DFT code", "energy_above_hull_meV_per_atom": 0, "magnetic_order_without_4f_moments": "none"}, "notes_on_the_results": {"notes": ["Another cut of this face gives 2.06 J/m²."]}, "run_times": {"this_property": ["The learned potential PET-OMat, first guess at the structure, which DFT may not use (6 atoms): 10 s on 4 vCPUs (AMD EPYC).", "The learned potential PET-OMat, screening and relaxations of candidate slabs, 3 runs (at most 112 atoms): from 51 s (1 face) to 5.6 min (12 faces) on 16 vCPUs (AMD EPYC), summing to 7.4 min.", "Our DFT code, r²SCAN relaxation in a fixed cell, 4 runs (cell with vacuum): from 19 s (18 atoms, 100 k-points, 5 steps) to 65 s (48 atoms, 35 k-points, 6 steps) on 16 vCPUs (AMD EPYC), summing to 2.8 min.", "Our DFT code, r²SCAN single point, 5 runs: from 15 s (18 atoms, 225 k-points, cell with vacuum) to 89 s (48 atoms, 80 k-points, cell with vacuum) on 16 vCPUs (AMD EPYC), summing to 3.9 min.", "Our DFT code, r²SCAN single point, 3 runs (6 atoms): from 43 s (2,925 k-points) to 63 s (3,080 k-points) on 4 vCPUs (AMD EPYC), summing to 2.8 min.", "Together these used 3.9 vCPU-hours.", "These runs were for 4 cuts of its faces together."]}}